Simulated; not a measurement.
{"formula": "ZrAuAl", "space_group": "P-62m", "property": "plasma frequency and Fermi velocity", "method": {"name": "r²SCAN", "program": "The DFT code and BoltzTraP2 26.3.1", "known_error": "In our tests on 28 metals, its plasma frequencies missed the measured ones by 13% in the median and were mostly too high, most of all in the magnets Fe and FeSn, at 1.7 and 2.6 times the measured."}, "notes": ["BoltzTraP2 interpolated the bands from 288 irreducible k-points. The sums over the Fermi surface are at 300 K, without spin–orbit coupling. The plasma frequency is Drude's, unscreened. All electrons are taken to have one mean free path λ, which isn't calculated. Correlations that make electrons heavier are left out."], "caution": "Some of these results are doubtful; see the notes after them.", "structure": {"cell": {"a": 6.834, "c": 4.129}, "sites": [["Zr", "3f", 0.4169, 0, 0], ["Au", "1a", 0, 0, 0], ["Au", "2d", "1/3", "2/3", 0.5], ["Al", "3g", 0.7504, 0, 0.5]], "relaxed_in": "r²SCAN", "starting_structure": "a calculated one from the Open Quantum Materials Database"}, "values": {"plasma_frequency_eV": 1.06, "rms_fermi_velocity_1e5_m_per_s": 1.68, "resistivity_times_mean_free_path_1e-16_ohm_m2": 88.5, "lowest_plasma_frequency_eV": 0.91, "highest_plasma_frequency_eV": 1.31, "resistivity_times_mean_free_path_along_best_axis_1e-16_ohm_m2": 64.8, "resistivity_times_mean_free_path_along_worst_axis_1e-16_ohm_m2": 108}, "ground_state": {"method": "r²SCAN", "program": "dft", "energy_above_hull_meV_per_atom": 0, "magnetic_order": "none"}, "notes_on_the_results": {"notes": ["The plasma frequency is 0.91 eV in the ab plane and 1.31 along c, with a root mean square of 1.06. On their own k-mesh, these sums have 0.28 states per eV and atom at the Fermi level.", "The resistivity times λ is 108 × 10⁻¹⁶ Ω m² in the ab plane and 64.8 along c, with a harmonic mean of 88.5.", "In this method it has few carriers, whose number rests on a slight overlap of the bands, so these figures are only rough."]}, "run_times": {"this_property": ["r²SCAN single point with band energies (9 atoms, 360 k-points, bands at 48 k-points): 29 s on 4 vCPUs (Intel Xeon).", "r²SCAN single point with band energies, 4 runs (9 atoms, 360 k-points): from 9 s (bands at 126 k-points) to 25 s (bands at 320 k-points) on 16 vCPUs (Intel Xeon), summing to 71 s.", "BoltzTraP2, band interpolation and Boltzmann transport, 3 runs (9 atoms, 6 bands): from 3 s (48 irreducible k-points) to 4 s (288 irreducible k-points) on 4 vCPUs (AMD EPYC), summing to 10 s.", "Together these used 22 vCPU-minutes."]}}